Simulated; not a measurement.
{"formula": "In4SnGeSe8", "space_group": "R3m", "property": "relaxed structure and formation energy", "method": {"name": "r²SCAN+rVV10", "program": "dft"}, "notes": ["A learned potential took the relaxation's first steps, and DFT finished it. No distortion of lower symmetry was looked for, except any that an order of spins or orbitals brings, so the crystal may be unstable against one.", "The values with spin–orbit coupling rest on a further run, with no atom moved. All the others leave it out.", "The hull is built from a list of measured and predicted phases of these elements, in the same method. Most of those were relaxed by a learned potential and then loosely by DFT, which in a few left the potential's cell as it was.", "The states at the Fermi level are averaged over about 0.1 eV.", "A label such as In1 counts that element's sites, in the structure's order.", "The formation energy is relative to fcc In, grey Sn, diamond Ge and trigonal Se.", "Our list of phases has no other structure of this formula, so none was compared."], "structure": {"cell": {"a": 8.136, "c": 20.122}, "sites": [["In", "3a", 0, 0, 0], ["In", "9b", 0.1637, 0.8363, 0.4553], ["Sn", "3a", 0, 0, 0.6165], ["Ge", "3a", 0, 0, 0.2423], ["Se", "3a", 0, 0, 0.3819], ["Se", "3a", 0, 0, 0.8636], ["Se", "9b", 0.1572, 0.8428, 0.7099], ["Se", "9b", 0.1679, 0.8321, 0.1963]], "relaxed_in": "r²SCAN+rVV10", "before_relaxation": {"source": "a calculated one from the Alexandria database", "space_group": "R3m", "cell": {"a": 8.263, "c": 20.427}, "sites": [["In", "3a", 0, 0, 0], ["In", "9b", 0.1637, 0.8363, 0.455], ["Sn", "3a", 0, 0, 0.6164], ["Ge", "3a", 0, 0, 0.2422], ["Se", "3a", 0, 0, 0.3819], ["Se", "3a", 0, 0, 0.8626], ["Se", "9b", 0.1563, 0.8437, 0.7098], ["Se", "9b", 0.1693, 0.8307, 0.1963]]}}, "values": {"formation_energy_eV_per_atom": -0.492, "energy_above_hull_meV_per_atom": 100, "cohesive_energy_eV_per_atom": 3.33, "band_gap_eV": 0.0, "states_at_fermi_level_per_eV_per_atom": 0.26, "unenhanced_sommerfeld_coefficient_mJ_per_K2_per_mol_of_atoms": 0.61, "density_g_per_cm3": 5.54, "volume_Å3_per_atom": 27.46, "magnetic_order": "none", "formation_energy_with_spin_orbit_eV_per_atom": -0.49, "band_gap_with_spin_orbit_eV": 0.0, "states_at_fermi_level_with_spin_orbit_per_eV_per_atom": 0.26, "dimensions_of_bonding": 3, "is_polar": true, "nearest_neighbours_Å": {"Ge–Se": 2.54, "In–Se": 2.63, "Sn–Se": 2.9}, "neighbours": {"In1": "4 Se (3 at 2.63 and 1 at 2.75 Å) [InSe₄ tetrahedron]", "In2": "6 Se at 2.74 to 2.83 Å [InSe₆ octahedron, angles 85 to 95°]", "Sn": "6 Se (3 at 2.90 and 3 at 2.91 Å) [SnSe₆ octahedron, angles 83 to 95°]", "Ge": "4 Se (3 at 2.54 and 1 at 2.81 Å) [GeSe₄, with angles of 108 and 111°]", "Se1": "3 In at 2.74 Å and 1 Ge at 2.81 Å", "Se2": "4 In (1 at 2.75 and 3 at 2.83 Å)", "Se3": "3 In (1 at 2.63 and 2 at 2.80 Å) and 1 Sn at 2.90 Å", "Se4": "1 Ge at 2.54 Å, 2 In at 2.76 Å and 1 Sn at 2.91 Å"}, "shortest_distances_of_other_pairs_Å": {"In–Sn": 3.98, "In–In": 4.0}, "lowest_mixture_of_other_formulas": [{"formula": "In2Se3", "space_group": "I4_1/amd", "share_of_atoms": 0.595, "formation_energy_eV_per_atom": -0.674, "structure_is_by_analogy": true}, {"formula": "InGeSe3", "space_group": "P-31m", "share_of_atoms": 0.238, "formation_energy_eV_per_atom": -0.517, "structure_is_from": "OQMD"}, {"formula": "SnSe", "space_group": "Pnma", "share_of_atoms": 0.143, "formation_energy_eV_per_atom": -0.478, "structure_is_from": "the Materials Project"}, {"formula": "Ge", "share_of_atoms": 0.024}], "energy_above_that_mixture_meV_per_atom": 100}, "notes_on_the_results": {"notes": ["Through its 4 Se, In1 shares corners with 9 In (In–Se–In 122°) and 3 Sn. Through its 6 Se, In2 shares edges with 4 In and 2 Sn, and corners with 3 In (In–Se–In 122°) and 3 Ge. Through its 6 Se, Sn shares edges with 6 In, and corners with 3 In and 3 Ge. Through its 4 Se, Ge shares corners with 9 In and 3 Sn.", "No moments survive from a start with parallel spins."], "on_the_method": {"known_error": "On compounds with a large volume per atom in our tests, it missed measured formation enthalpies by 0.06 eV per atom and volumes by 1.7% on average. Its competing phases and elements may have used any of our builds. Put on one zero, their energies agreed within 0.13 meV per atom in nine of ten, but about one magnetic run in fifty ended in another state."}}, "run_times": {"relaxation_and_ground_state": ["The learned potential PET-MAD, first guess at the structure, which DFT may not use (14 atoms): 11 s on 4 vCPUs (Intel Xeon).", "r²SCAN+rVV10 single point, 2 runs (14 atoms): 21 s (108 k-points, light settings) and 35 s (3×3×3 k-mesh, spin-polarised) on 4 vCPUs (AMD EPYC).", "r²SCAN+rVV10 single point, 2 runs (14 atoms): 13 s (6×6×6 k-mesh) and 13 s (108 k-points, spin-polarised, light settings) on 16 vCPUs (AMD EPYC).", "r²SCAN+rVV10 relaxation (14 atoms, 100 k-points, 9 steps): 30 s on 16 vCPUs (AMD EPYC).", "r²SCAN+rVV10 single point with band energies (14 atoms, 5×5×5 k-mesh, bands at 65 k-points): 18 s on 16 vCPUs (AMD EPYC).", "r²SCAN+rVV10 single point with density of states (14 atoms, 4×4×4 k-mesh, 8×8×8 k-mesh for the density of states): 21 s on 16 vCPUs (AMD EPYC).", "r²SCAN+rVV10+SOC single point with density of states (14 atoms, 4×4×4 k-mesh, 8×8×8 k-mesh for the density of states): 55 s on 16 vCPUs (AMD EPYC).", "Together these used 44 vCPU-minutes."]}}